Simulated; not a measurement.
{"formula": "EuFe2As2", "space_group": "I4/mmm", "property": "electric field gradients and quadrupole couplings", "method": {"name": "r²SCAN", "program": "dft", "known_error": "In our tests on 74 crystals, none a known magnet or with a U, 83 quadrupole couplings lay typically 10% from the measured ones, but small ones can be far off, and in four salts with nearly degenerate d orbitals Fe's Mössbauer splittings were mostly 1.6 to 3 times too large."}, "notes": ["The gradients are for atoms at rest. Vzz is the tensor's principal value of largest size. A coupling is the size of eQVzz/h, for the isotope's tabulated quadrupole moment Q (Stone, IAEA, INDC(NDS)-0833, 2021).", "Spin–orbit coupling is left out, which can move the gradients at and beside Eu. In our tests it moved some heavy elements' by next to nothing, and Bi's in Bi₂Se₃ by over half.", "We haven't compared a gradient at Eu with measurement, so the known error doesn't cover it.", "The gradients are those of the magnetic state, whose order, uneven filling of the orbitals or slight distortion can give a site a gradient or an asymmetry that the structure's symmetry forbids. Where it makes a site's atoms differ, the largest is given. An NQR line leaves out the hyperfine field of that order, which would split it.", "The remaining notes are on the crystal's structure and ground state.", "r²SCAN can make the volume of a compound of divalent Eu 5% too small.", "r²SCAN puts europium's filled 4f states too high, which often closes a gap.", "In square sheets of Fe in tetrahedra, r²SCAN gives moments that are too large, and often a gap. Real crystals with such sheets are mostly metals, with smaller moments or, as in FeSe and LiFeAs, no magnetic order.", "r²SCAN can give a metal moments that are too large, or that the real one lacks, and can choose the wrong order."], "caution": "Some of these results are doubtful; see the notes after them.", "structure": {"cell": {"a": 3.932, "c": 12.344}, "sites": [["Eu", "2a", 0, 0, 0], ["Fe", "4d", 0, 0.5, 0.25], ["As", "4e", 0, 0, 0.3648]], "relaxed_in": "r²SCAN", "starting_structure": "a measured one from the Crystallography Open Database"}, "values": {"sites": {"Eu": {"Vzz_1e21_V_per_m2": 3.16, "asymmetry": 0.58, "isotope": "151Eu", "quadrupole_coupling_size_MHz": 69.0, "highest_NQR_line_MHz": 19.6}, "Fe": {"Vzz_1e21_V_per_m2": -2.77, "asymmetry": 0.96}, "As": {"Vzz_1e21_V_per_m2": -1.77, "asymmetry": 0.35, "Vzz_axis": "at right angles to c", "isotope": "75As", "quadrupole_coupling_size_MHz": 13.3, "highest_NQR_line_MHz": 6.78}}}, "ground_state": {"method": "r²SCAN", "program": "dft", "energy_above_hull_meV_per_atom": 0, "magnetic_order": "antiferromagnetic"}, "notes_on_the_results": {"notes": ["By Löwdin's projections, As's p orbital along the axis of Vzz holds 1.35 electrons, and the two across it 1.33 each on average. These counts move charge from anions to cations, so they compare only between sites with like neighbours, and to about 0.03 electron. In our tests an imbalance of under 0.2 electron followed the gradient poorly.", "At Eu and Fe, a coarser mesh of k-points may change the gradient by up to a quarter, or by 0.04 × 10²¹ V/m² where it is small.", "Where the asymmetry is near 1, Vzz's sign and axis say little.", "The remaining notes are on the crystal's structure and ground state.", "In its magnetic order, a distortion strains the crystal by up to 2.0%, which is averaged out in the structure that is given."]}, "run_times": {"this_property": ["r²SCAN single point with electric field gradients, 2 runs (10 atoms, spin-polarised): 2.1 min (1,020 k-points) and 2.9 min (2,112 k-points) on 16 vCPUs (AMD EPYC).", "r²SCAN single point (10 atoms, 512 k-points, spin-polarised): 77 s on 16 vCPUs (AMD EPYC).", "Together these used 1.7 vCPU-hours."]}}